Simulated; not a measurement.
{"formula": "CaNb2O6", "space_group": "C2/m", "property": "effective masses", "method": {"name": "r²SCAN without spin–orbit coupling or phonons, as the bare bands' conductivity masses, averaged over each edge's carriers at 300 K", "program": "The DFT code and BoltzTraP2 26.3.1", "known_error": "In our tests against HSE06 with spin–orbit coupling, r²SCAN's mean masses were 8% off for the electrons of 12 semiconductors and 13% off for the holes of nine, which were mostly too light."}, "notes": ["A carrier's mass is the harmonic mean over directions.", "The distance to the next band is the least at one k-point, among the states within 0.1 eV of the edge.", "Coordinates of k are in the reciprocal axes of the conventional cell.", "The remaining notes are on the crystal's structure and ground state.", "In a wide-gap oxide of Ti, V, Nb, Ta, Mo or W, the gap in r²SCAN is typically 0 to 15% below the measured edge of absorption, by our tests."], "values": {"electron_mass_mₑ": 1.3, "electron_masses_by_direction_mₑ": {"along b": 0.63, "at 3° from the normal to the bc plane": 1.9, "at 3° from c": 6.4}, "electron_density_of_states_mass_mₑ": 1.9, "effective_density_of_conduction_states_at_300_K_per_cm3": 6.4e+19, "conduction_bottom_at": "zone-boundary point k = (1, 0, 0)", "distance_to_the_next_conduction_band_eV": 0.4, "hole_mass_mₑ": 1.9, "hole_masses_by_direction_mₑ": {"at 7° from the normal to the bc plane": 1.0, "at 7° from c": 1.8, "along b": 20}, "hole_density_of_states_mass_mₑ": 3.5, "effective_density_of_valence_states_at_300_K_per_cm3": 1.6e+20, "valence_top_at": "zone-boundary point k = (1, 0, 0)", "distance_to_the_next_valence_band_eV": 0.06}, "structure": {"cell": {"a": 9.99, "b": 3.816, "c": 7.229, "beta": 115.85}, "sites": [["Ca", "2a", 0, 0, 0], ["Nb", "4i", 0.1799, 0, 0.6305], ["O", "4i", 0.0182, 0, 0.6888], ["O", "4i", 0.2994, 0, 0.432], ["O", "4i", 0.3377, 0, 0.8803]], "relaxed_in": "r²SCAN", "starting_structure": "a calculated one from the Alexandria database"}, "ground_state": {"method": "r²SCAN", "program": "dft", "energy_above_hull_meV_per_atom": 16, "magnetic_order": "none"}, "notes_on_the_results": {"notes": ["The remaining notes are on the crystal's structure and ground state.", "The crystal lies 16 meV per atom above another structure of this formula, a measured one (COD 9000191) in space group Pbcn."]}, "run_times": {"this_property": ["r²SCAN single point with band energies, 2 runs (9 atoms, 72 k-points): 5 s (bands at 1 k-point) and 8 s (bands at 124 k-points) on 4 vCPUs (AMD EPYC).", "r²SCAN single point with band energies, 4 runs (9 atoms, 72 k-points): from 4 s (bands at 291 k-points) to 6 s (bands at 320 k-points) on 16 vCPUs (AMD EPYC), summing to 20 s.", "BoltzTraP2, band interpolation and Boltzmann transport (9 atoms, 6 bands, 639 irreducible k-points): 12 s on 4 vCPUs (Intel Xeon).", "Together these used 7.0 vCPU-minutes."]}}